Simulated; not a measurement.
{"material": "amorphous Si₉₁O₉ at 2.335 g/cm³", "family": "covalent amorphous films", "design": {"base": "Si", "second": "O", "second_percent": 9, "third": null, "third_percent": 0, "fourth": null, "fourth_percent": 0, "packing": 99}, "nominal_atomic_percent": {"O": 9.0, "Si": 91.0}, "method": "One cell of this glass, which learned potentials quenched from the melt and DFT then relaxed. One cell's values scatter about the glass's. Springs hindered gas molecules from forming while it was hot, and where there is Si they also hinder any O from bonding to C or H. The density is an input. So fast a quench leaves far more dangling bonds than a real film has, and the composition may really crystallise or unmix. VASP then calculated the cells in r²SCAN+rVV10 at one k-point, without spin. A cell counts as relaxed if no force is over 0.15 eV/Å. A learned potential proposes how the ions follow a strain or a field, and directions in which it slides are pinned. That can leave one cell's modulus a fifth too high. The moduli are Voigt's averages, an upper bound. Neighbours are counted within 0.4 Å of the sum of their covalent radii but not across four-membered rings, and their means are over the atoms other than hydrogen. The mean bond length averages each kind of bond's median, and leaves out bonds to hydrogen. The formation energy is from the elements' crystals and molecules, whose runs had their own cutoff and k-meshes, with no correction. The electrons' responses are plain r²SCAN's. The spectrum is of independent electrons on a finer mesh, with the empty bands raised by HSE06's shift. The index is at 633 nm, from ε∞ in a finite field, with that spectrum's dispersion. A defect's absorption can pull a cell's index below √ε∞.", "check_against_measurements": {"summary": "Against measurements on deposited films, at their measured densities, this method's mean error, and its root-mean-square error in a change, were: Young's modulus 15% high and 31% (9 cases, and 4 with no value); index 31% high and 76% (10 cases, and 7 with no value); dielectric constant κ 4% low and 23% (13 cases, and 1 with no value). Over amorphous materials of all sorts, they were 1% high and 2% for 50 bond lengths, and 1% high and 13% for 53 coordination numbers. The index did no better than predicting no change. No formation energy or thermal conductivity was compared.", "properties": {"Young's modulus": {"bar": "missed, with an error in a change of 31%, against a bar of 22% and 143% for predicting no change", "least_change_taken_as_resolved": "37%"}, "dielectric constant κ": {"bar": "missed, with an error in a change of 23%, against a bar of 15% and 40% for predicting no change", "least_change_taken_as_resolved": "27%"}, "mean bond length": {"bar": "missed, with an error in a change of 2.7% among films, against a bar of 2% and 22% for predicting no change", "least_change_taken_as_resolved": "4%"}, "mean coordination number": {"bar": "missed, with an error in a change of 13% (15% among films), against a bar of 10% and 69% for predicting no change", "least_change_taken_as_resolved": "17%"}}, "failed": {"refractive index": "an error in a change of 76%, against a bar of 3.5% and 18% for predicting no change"}}, "atoms_in_the_cell": {"O": 9, "Si": 91}, "density_g_per_cm3": 2.335, "youngs_modulus_gpa": 118.815, "mean_coordination": 3.82, "mean_bond_length_angstrom": 2.291, "formation_energy_ev_per_atom": -0.124, "pressure_gpa": 0.977, "bulk_modulus_gpa": 78.797, "shear_modulus_gpa": 47.576, "electronic_dielectric_constant": 12.744, "hse06_gap_between_levels_at_gamma_ev": 0.974, "failures": [], "structure_from_the_learned_potential": {"cubic_cell_side_angstrom": 12.429, "positions_angstrom": {"O": [[10.485, 8.779, 5.417], [5.61, 4.39, 4.352], [9.95, 6.765, 11.73], [2.755, 8.61, 1.662], [3.528, 8.264, 4.066], [9.991, 9.964, 3.161], [3.702, 2.599, 3.43], [5.367, 6.785, 5.179], [12.392, 10.255, 4.288]], "Si": [[9.062, 0.427, 2.57], [11.554, 5.215, 2.842], [1.334, 10.253, 9.48], [0.232, 11.617, 5.207], [6.016, 1.374, 10.79], [5.375, 10.24, 0.146], [2.783, 5.63, 2.255], [10.486, 10.55, 10.364], [9.055, 7.961, 5.734], [0.098, 0.652, 1.821], [5.855, 1.429, 5.544], [8.668, 3.245, 7.01], [2.513, 1.371, 10.179], [2.37, 1.662, 6.619], [6.223, 2.788, 1.673], [1.727, 11.624, 0.866], [2.468, 11.788, 6.028], [5.087, 4.193, 8.325], [11.692, 4.469, 0.646], [11.478, 0.257, 10.567], [7.372, 4.697, 0.855], [2.852, 10.063, 7.693], [2.687, 2.829, 12.01], [4.419, 9.239, 10.776], [8.798, 10.937, 3.762], [7.733, 9.732, 6.683], [1.694, 9.318, 0.648], [1.111, 2.837, 5.021], [6.289, 3.702, 10.293], [9.829, 1.403, 11.838], [8.339, 6.11, 8.877], [5.526, 5.276, 11.847], [6.989, 11.854, 12.012], [7.579, 7.925, 10.131], [5.385, 11.862, 2.855], [8.34, 1.163, 10.05], [8.651, 4.209, 10.222], [6.675, 9.979, 3.369], [0.95, 2.768, 1.148], [4.413, 8.063, 5.43], [12.048, 8.391, 0.626], [1.008, 6.36, 3.685], [10.301, 4.621, 6.071], [12.04, 1.219, 4.121], [2.289, 6.346, 10.486], [4.534, 0.585, 9.194], [7.022, 4.922, 7.275], [11.592, 6.482, 11.769], [4.623, 1.752, 0.29], [3.964, 6.258, 8.829], [3.167, 5.107, 12.318], [1.083, 2.046, 8.507], [0.134, 4.397, 6.488], [12.131, 3.894, 8.763], [9.93, 6.54, 7.318], [8.299, 6.463, 3.897], [9.029, 11.552, 6.046], [2.218, 8.665, 10.922], [6.451, 5.597, 5.064], [4.017, 11.99, 1.015], [5.923, 8.504, 1.738], [2.956, 7.658, 7.146], [11.19, 11.464, 7.015], [9.665, 4.487, 3.875], [10.303, 9.856, 0.129], [1.02, 6.596, 6.161], [10.484, 12.184, 0.942], [11.162, 9.223, 4.01], [5.284, 2.885, 3.794], [9.5, 3.741, 12.372], [8.327, 11.298, 10.128], [3.81, 7.747, 2.537], [11.455, 0.942, 8.346], [0.126, 6.03, 9.68], [7.038, 0.636, 1.64], [9.885, 2.697, 8.85], [2.329, 3.483, 3.103], [11.959, 7.471, 7.86], [4.547, 2.108, 7.364], [9.723, 2.052, 4.026], [7.675, 6.916, 1.655], [7.058, 9.857, 8.877], [8.228, 1.334, 5.76], [4.65, 11.917, 5.061], [11.738, 7.517, 2.686], [5.445, 7.175, 10.443], [11.695, 9.73, 8.537], [1.251, 12.076, 11.023], [4.791, 10.62, 8.921], [5.773, 9.924, 5.512], [8.853, 7.917, 12.228]]}}, "structure_relaxed_by_dft": {"cubic_cell_side_angstrom": 12.429, "positions_angstrom": {"O": [[10.513, 8.742, 5.394], [5.548, 4.404, 4.408], [9.946, 6.716, 11.736], [2.734, 8.607, 1.668], [3.562, 8.258, 4.057], [9.989, 9.952, 3.158], [3.702, 2.566, 3.487], [5.376, 6.796, 5.254], [12.398, 10.262, 4.264]], "Si": [[9.049, 0.447, 2.599], [11.523, 5.221, 2.803], [1.314, 10.276, 9.493], [0.232, 11.615, 5.198], [5.956, 1.401, 10.832], [5.357, 10.308, 0.114], [2.867, 5.596, 2.245], [10.484, 10.545, 10.379], [9.078, 7.943, 5.73], [0.053, 0.653, 1.825], [5.892, 1.434, 5.572], [8.717, 3.231, 7.033], [2.492, 1.365, 10.157], [2.387, 1.666, 6.606], [6.178, 2.807, 1.693], [1.689, 11.628, 0.885], [2.468, 11.793, 6.018], [5.081, 4.208, 8.318], [11.679, 4.444, 0.621], [11.432, 0.276, 10.578], [7.355, 4.694, 0.906], [2.828, 10.094, 7.708], [2.669, 2.828, 11.987], [4.432, 9.276, 10.745], [8.796, 10.936, 3.757], [7.752, 9.707, 6.692], [1.693, 9.32, 0.639], [1.121, 2.842, 5.007], [6.275, 3.717, 10.301], [9.735, 1.361, 11.827], [8.363, 6.057, 8.894], [5.53, 5.318, 11.865], [7.05, 11.884, 12.014], [7.609, 7.898, 10.117], [5.368, 11.863, 2.87], [8.217, 1.13, 10.018], [8.666, 4.13, 10.23], [6.672, 9.982, 3.351], [0.936, 2.76, 1.123], [4.43, 8.091, 5.441], [12.066, 8.363, 0.591], [1.017, 6.309, 3.65], [10.307, 4.617, 6.031], [12.03, 1.233, 4.135], [2.309, 6.377, 10.477], [4.53, 0.594, 9.205], [7.048, 4.889, 7.28], [11.592, 6.444, 11.739], [4.577, 1.753, 0.32], [3.993, 6.293, 8.819], [3.172, 5.106, 12.301], [1.074, 2.03, 8.475], [0.151, 4.418, 6.449], [12.197, 3.934, 8.728], [9.942, 6.514, 7.322], [8.276, 6.451, 3.91], [9.044, 11.527, 6.047], [2.232, 8.692, 10.919], [6.441, 5.593, 5.099], [3.974, 12.001, 1.048], [5.928, 8.53, 1.692], [2.955, 7.688, 7.148], [11.198, 11.455, 7.012], [9.645, 4.486, 3.834], [10.304, 9.82, 0.13], [1.049, 6.6, 6.14], [10.432, 12.153, 0.954], [11.181, 9.211, 3.985], [5.29, 2.886, 3.83], [9.461, 3.719, 12.409], [8.322, 11.256, 10.139], [3.824, 7.761, 2.516], [11.441, 0.927, 8.359], [0.15, 6.053, 9.651], [7.023, 0.668, 1.683], [10.038, 2.814, 8.836], [2.35, 3.456, 3.092], [11.97, 7.483, 7.83], [4.562, 2.114, 7.372], [9.713, 2.065, 4.052], [7.67, 6.928, 1.66], [7.051, 9.83, 8.876], [8.252, 1.32, 5.809], [4.669, 11.93, 5.091], [11.753, 7.499, 2.655], [5.462, 7.203, 10.447], [11.677, 9.732, 8.543], [1.207, 12.102, 11.047], [4.798, 10.64, 8.886], [5.8, 9.94, 5.51], [8.862, 7.888, 12.215]]}}, "run_times": ["melt and quenches on learned NEPs in LAMMPS, and an anneal on PET-MAD-S 1.6, 6 runs (100 atoms): 3,425 to 4,601 s each on 4 vCPUs (AMD EPYC).", "r²SCAN+rVV10 relaxation in VASP, 6 runs (100 atoms): 593 to 1,675 s each on 16 vCPUs (AMD EPYC).", "r²SCAN response to a field in VASP, with no result, 3 runs: 135 to 220 s each on 16 vCPUs (AMD EPYC).", "r²SCAN+rVV10 elastic constants in VASP, 6 runs (100 atoms): 943 to 2,263 s each on 16 vCPUs (AMD EPYC).", "HSE06 levels in VASP, 4 runs (100 atoms): 116 to 180 s each on 16 vCPUs (AMD EPYC, Intel Xeon).", "r²SCAN optical spectrum in VASP, 4 runs (100 atoms): 581 to 1,103 s each on 16 vCPUs (AMD EPYC, Intel Xeon).", "r²SCAN response to a field in VASP (100 atoms): 2,160 s on 16 vCPUs (AMD EPYC).", "r²SCAN+rVV10 force constants in VASP (100 atoms): 754 s on 16 vCPUs (Intel Xeon)."]}